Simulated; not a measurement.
{"formula": "CsNa2Ge17", "space_group": "Fd-3m", "property": "plasma frequency and Fermi velocity", "method": {"name": "r²SCAN", "program": "The DFT code and BoltzTraP2 26.3.1", "known_error": "In our tests on 28 metals, its plasma frequencies missed the measured ones by 13% in the median and were mostly too high, most of all in the magnets Fe and FeSn, at 1.7 and 2.6 times the measured."}, "notes": ["BoltzTraP2 interpolated the bands from 455 irreducible k-points. The sums over the Fermi surface are at 300 K, without spin–orbit coupling. The plasma frequency is Drude's, unscreened. All electrons are taken to have one mean free path λ, which isn't calculated. Correlations that make electrons heavier are left out."], "structure": {"origin_choice": 2, "cell": {"a": 15.565}, "sites": [["Cs", "8a", 0.125, 0.125, 0.125], ["Na", "16d", 0.5, 0.5, 0.5], ["Ge", "8b", 0.375, 0.375, 0.375], ["Ge", "32e", 0.2826, 0.2826, 0.2826], ["Ge", "96g", 0.0678, 0.0678, 0.8699]], "relaxed_in": "r²SCAN", "starting_structure": "a measured one from the Crystallography Open Database"}, "values": {"plasma_frequency_eV": 2.46, "rms_fermi_velocity_1e5_m_per_s": 4.59, "resistivity_times_mean_free_path_1e-16_ohm_m2": 39.8}, "ground_state": {"method": "r²SCAN", "program": "dft", "energy_above_hull_meV_per_atom": 3, "magnetic_order": "none"}, "notes_on_the_results": {"notes": ["On their own k-mesh, these sums have 0.26 states per eV and atom at the Fermi level.", "The remaining notes are on the crystal's structure and ground state.", "The ground state's Fermi level lies about 1.4 eV above a gap of about 0.4 eV, with 6 electrons between them for every 40 atoms."]}, "run_times": {"this_property": ["r²SCAN single point with band energies, 11 runs (40 atoms, 4×4×4 k-mesh): from 13 s (bands at 10 k-points) to 5.4 min (bands at 320 k-points) on 16 vCPUs, summing to 23 min.", "BoltzTraP2, band interpolation and Boltzmann transport, 6 runs (40 atoms, 8 bands): from 2 s (10 irreducible k-points) to 7 s (455 irreducible k-points) on 4 vCPUs (AMD EPYC), summing to 20 s.", "Together these used 6.1 vCPU-hours."]}}